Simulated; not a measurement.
{"formula": "AgCl", "space_group": "Fm-3m", "property": "sound speeds, the Debye temperature, and rough estimates of the thermal conductivity", "method": {"name": "Christoffel's equation for sound, starting from the crystal as relaxed in vdW-DF2", "program": "VASP 6.6.1", "run_in": "vdW-DF2", "by_quantity": ["Debye temperature, longitudinal speed of sound, transverse speed of sound: vdW-DF2, from the elastic constants"], "in_general": "The elastic constants, from strained cells in the ground state's own method, give the speeds and the Debye temperature. Cahill's model gives the conductivity of a glass, and Slack's formula a rough one for the crystal, with no scattering calculated and the anharmonicity guessed from Poisson's ratio. In our test on 51 measured crystals, with r²SCAN's elastic constants, Slack's was typically off by a factor of 2.6, either way. The ground state's own program gives the stresses. Our own scripts fit the elastic constants to them, and apply the published formulas."}, "structure": {"cell": {"a": 5.785}, "sites": [["Ag", "4a", 0, 0, 0], ["Cl", "4b", 0.5, 0.5, 0.5]], "relaxed_in": "vdW-DF2", "starting_structure": "a measured one from the Crystallography Open Database"}, "values": {"longitudinal_sound_speed_of_a_polycrystal_in_km/s": 3.14, "shear_sound_speed_of_a_polycrystal_in_km/s": 1.27, "Debye_mean_of_the_sound_speeds_in_km/s": 1.44, "highest_sound_speed_in_any_direction_in_km/s": 3.22, "lowest_sound_speed_in_any_direction_in_km/s": 1.19, "acoustic_impedance_of_a_polycrystal_in_MRayl": 15.5, "Debye_temperature_from_the_elastic_constants_in_K": 148, "least_lattice_thermal_conductivity_at_300_K_by_Cahill's_model_in_W/(m_K)": 0.37, "lattice_thermal_conductivity_at_300_K_by_Slack's_formula_in_W/(m_K)": 0.6}, "notes_on_the_results": {"notes": ["Sound, from the elastic constants by VASP's vdW-DF2: in a polycrystal 3.14 km/s lengthwise and 1.27 in shear, from a bulk modulus of 38.0 GPa, a shear modulus of 8.0 GPa and a density of 4.92 g/cm³. Its acoustic impedance is 15.5 MRayl.", "The three waves' speeds in km/s are 3.22, 1.19 and 1.19 along a. Over all directions they range from 1.19 to 3.22.", "Debye temperature: 148 K, from a mean speed of 1.44 km/s, which is over the single crystal's directions and weights the slowest waves most.", "Cahill's model gives 0.37 W/(m K) at 300 K for the conductivity that its lattice would have as a glass, which is roughly the least that it could have.", "Slack's formula gives 0.58 W/(m K) at 300 K, for 2 atoms in the primitive cell and a Grüneisen parameter of 2.65, which is only guessed from Poisson's ratio, 0.40. No scattering of phonons was calculated."]}, "run_times": {"this_calculation": ["The learned potential PET-OMat, finite-difference Hessian to precondition DFT's relaxation, 2 runs (2 atoms): 1 s each on 4 vCPUs (AMD EPYC).", "VASP, vdW-DF2 relaxation in a fixed cell for the elastic constants, 2 runs (2 atoms, 1,024 k-points, 1 step): 35 to 36 s each on 16 vCPUs (AMD EPYC).", "Together these used 19 vCPU-minutes."]}}